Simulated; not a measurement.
{"title": "On bare α-Al₂O₃(0001), NbCl₅ converts the oxide: one Al atom leaves with Cl ligands, and the rest of the reagent stays", "sort": "conversion", "process": "A model of a step in thermal atomic layer etching. Materials and reagents are varied systematically, so this pair needn't be a known or workable etch.", "surface": "bare α-Al₂O₃(0001). The reacting atom is one of the top Al atoms, chosen for its low coordination. It starts with 3 O as neighbours.", "notation": "Each energy is that of its equation's right side less the left, so it's negative where energy is released. What isn't in square brackets is a gas.", "series": [{"series": "On oxides, NbCl₅ converts the oxide: a metal atom leaves with Cl ligands, and the rest of the reagent stays", "what_changes": "the surface", "here": "bare α-Al₂O₃(0001)"}, {"series": "On bare α-Al₂O₃(0001), a reagent converts the oxide: one Al atom leaves with Cl ligands, and the rest of the reagent stays", "what_changes": "the reagent", "here": "NbCl₅"}], "method": {"slab": "The slab was cut from the bulk crystal, with 4 Al–O₃–Al layers, of which the lowest is held. Its back is bare and relaxed. For this record DFT relaxed all but the 35 held atoms of the slab's 140 (Al₅₆O₈₄), in a periodic cell of 12.58 by 12.58 Å at 120° (1.37 nm²) that is 27.5 Å high.", "dft": "Plane-wave PAW DFT in our DFT code, with a cutoff of 570 eV (around which the plane waves fade out), the Γ point alone, Gaussian smearing of 0.02 eV and a dipole correction. Each gas is one molecule in a box, at the same cutoff. Structures were converged on r²SCAN+rVV10's own forces, to 0.03 eV/Å unless a doubt says otherwise, by our optimiser, in which a learned potential only chooses the next point. Each energy is then a single point with a search for lower electronic states, magnetic ones included. The values in HSE06-D3(BJ), rev-vdW-DF2, RPBE and ωB97M-V are such single points on r²SCAN+rVV10's structures, and not those methods' own minima or saddles. RPBE has no dispersion term, so can put a state that dispersion binds, as it does a large adsorbed molecule, far too high.", "search": "Each changed surface was searched with the potential PET-MAD-S 1.6, learned from r²SCAN without spin, with D3(BJ) added, in 432 relaxations from random starts, short hot dynamics, ligands placed anew and hops of anions. Only forms in which every ligand is whole and bonded to some metal atom or the new centre, and no other metal atom has moved by over 1.6 Å, were counted. Those counts include a deeper search, from new starts and with more moves of anions, for the surface with 1 Nb in place of its Al atom, and 2 Cl adsorbed. Molecules' shapes and spins were searched with the learned potential OrbMol-v2. DFT relaxed the lowest one or few of each, and its own lowest is given. A lower form may exist."}, "known_errors": ["This sort of step hasn't been checked against measurements on surfaces.", "A search with twice the effort and another seed led DFT to a form of one of the changed surfaces over 0.1 eV lower in 11 of 46 repeated cases (by up to 1.33 eV). Those repeats were made without any deeper search. On halides, slabs with 1.5 to 2.1 times the atoms changed 12 cases' energies by 0.076 eV on average (2.1% of their mean size), and by at most 0.22. VASP, on the same structures and where it found the same total moments, changed 26 cases' energies by 0.035 eV on average (1.3% of their mean size), and by at most 0.18. A finer k-mesh changed 24 cases' energies by 0.007 eV on average (0.2% of their mean size), and by at most 0.08.", "With two or more ligands on the atom, one search alone can miss a far lower form. ", "Molecules and crystals passed our check of the changes between like cases, against measured or tabulated enthalpies, which include the vibrations that these energies lack. r²SCAN+rVV10's mean errors, with their shares of the enthalpies' mean size, were 0.17 eV (5%) for 19 sublimations of halides, 0.10 eV (9%) for 13 gaseous dimers and adducts, 0.31 eV (33%) for 9 gas reactions that each exchange two to four F for Cl (half of it from InF₃ alone) and 0.33 eV (35%) for 4 reactions that form gaseous acetylacetonates. In the first two groups its values mostly lie above the enthalpies. On r²SCAN+rVV10's structures the four shares were 4, 8, 50 and 52% in HSE06-D3(BJ); 11, 10, 39 and 46% in rev-vdW-DF2; 43, 42, 41 and 53% in RPBE; 4, 5, 35 and 24% in ωB97M-V.", "Energies are electronic ones, extrapolated to no smearing, with no zero-point, thermal or entropy terms and no spin–orbit coupling. They hold for this slab and coverage, and the slab's size wasn't varied for this case.", "These are differences between minima. No barrier was calculated, nor any decomposition of the ligands, and each gas is the one written molecule, though some would condense or form larger ones.", "A conversion counts from the free reagent and the bare surface, so it includes the binding of all that stays. The merely adsorbed reagent may lie far lower, so a negative value doesn't show that the oxide is etched."], "values": [{"quantity": "energy of the conversion", "definition": "[the starting surface] + NbCl₅ → [the surface with 1 Nb in place of its Al atom, and 2 Cl adsorbed] + AlCl₃", "eV": {"r²SCAN+rVV10": -2.1, "HSE06-D3(BJ)": -2.34, "rev-vdW-DF2": -2.02, "RPBE": -2.16, "ωB97M-V": -2.37}, "agreement": "The 4 methods with dispersion agree on the sign, and span 0.35 eV, or 17% of r²SCAN+rVV10's value. RPBE, without dispersion, has the same sign as r²SCAN+rVV10."}], "states": {"about": "All of these are r²SCAN+rVV10's, unless a key names another method. An atom's number is its place in the cell, and a bonded neighbour is any atom within about 1.3 times the sum of the covalent radii. A slab's gap and edges are those of the whole thin slab at its k-points, surface states and underside included, so they aren't the material's own. Where a molecule has no bound empty level, its LUMO is a state of its box. The dipole is the whole cell's, and is positive where its positive end is on top. Numbers differ from state to state. Positions are those of the reacting atom, its ligands and their bonded neighbours, or of the atoms around a vacancy, with the vacuum along +z.", "each": [{"state": "the starting surface", "formula": "Al₅₆O₈₄", "bonded_neighbours_Å": {"Al139": "O130 1.69, O126 1.69, O118 1.69"}, "bonds_that_tie_it_to_the_surface_Å": {"Al139": [1.69, 1.69, 1.69]}, "bader_charges_e": {"Al139": 2.55}, "gap_eV": {"r²SCAN+rVV10": 5.37, "HSE06-D3(BJ)": 6.18}, "band_edges_from_the_vacuum_eV": {"r²SCAN+rVV10": {"highest_filled": -6.65, "lowest_empty": -1.28}, "HSE06-D3(BJ)": {"highest_filled": -7.37, "lowest_empty": -1.19}}, "dipole_e_Å": 0.01, "positions_Å": "O118 10.56 3.56 12.62; O126 8.71 5.81 12.62; O130 7.69 3.08 12.62; Al139 8.98 4.15 12.76"}, {"state": "NbCl₅", "formula": "NbCl₅", "bonded_neighbours_Å": {"Nb1": "Cl6 2.27, Cl4 2.27, Cl5 2.27, Cl2 2.32, Cl3 2.32"}, "bader_charges_e": {"Nb1": 2.41, "Cl6": -0.47}}, {"state": "the surface with 1 Nb in place of its Al atom, and 2 Cl adsorbed", "formula": "Al₅₅NbO₈₄Cl₂", "other_starts_relaxed_by_dft_lie_higher_by_eV": [0.0], "bonded_neighbours_Å": {"Nb140": "O118 1.82, O130 1.82, O126 1.82, Cl141 2.30"}, "bonds_that_tie_it_to_the_surface_Å": {"Nb140": [1.82, 1.82, 1.82]}, "ligands'_bonds_to_metal_atoms_Å": ["Cl: Cl141–Nb140 2.30", "Cl: Cl142–Al138 2.13"], "bader_charges_e": {"Nb140": 2.7, "Cl141": -0.56, "Cl142": -0.86, "sum over the ligands": -1.43}, "gap_eV": {"r²SCAN+rVV10": 3.3, "HSE06-D3(BJ)": 4.36}, "band_edges_from_the_vacuum_eV": {"r²SCAN+rVV10": {"highest_filled": -6.94, "lowest_empty": -3.64}, "HSE06-D3(BJ)": {"highest_filled": -7.63, "lowest_empty": -3.27}}, "dipole_e_Å": -0.67, "positions_Å": "O118 10.54 3.60 12.68; O126 8.69 5.76 12.67; O130 7.72 3.07 12.66; Al138 9.88 -0.50 13.27; Nb140 8.98 4.13 13.44; Cl141 8.95 4.18 15.73; Cl142 9.87 -0.43 15.40"}, {"state": "AlCl₃", "formula": "AlCl₃", "bonded_neighbours_Å": {"Al1": "Cl3 2.07, Cl2 2.07, Cl4 2.07"}, "bader_charges_e": {"Al1": 2.44, "Cl2": -0.81, "Cl3": -0.81, "Cl4": -0.81}, "homo_lumo_gap_eV": {"r²SCAN+rVV10": 6.52, "HSE06-D3(BJ)": 7.15}, "positions_Å": "Al1 7.82 7.93 7.70; Cl2 9.74 7.46 7.12; Cl3 6.27 7.79 6.35; Cl4 7.44 8.53 9.64"}]}, "run_times": ["r²SCAN+rVV10 relaxation in our DFT code, with the learned potential PET-MAD choosing the steps, 3 runs (140 to 142 atoms): 36 to 106 s each on 16 vCPUs (AMD EPYC, Intel Xeon).", "r²SCAN+rVV10 single point in our DFT code, with a search for lower electronic states, 3 runs (140 to 142 atoms): 47 to 133 s each on 16 vCPUs (AMD EPYC, Intel Xeon).", "search for low forms with the learned potential PET-MAD and D3(BJ), 4 runs (142 atoms): 1,704 to 5,005 s each on 16 vCPUs (AMD EPYC, Intel Xeon).", "search for low forms with the learned potential PET-MAD and D3(BJ) (140 atoms): 2,277 s on 32 vCPUs (Intel Xeon).", "rev-vdW-DF2 single point in our DFT code, with a search for lower electronic states, 2 runs (140 to 142 atoms): 32 to 119 s each on 16 vCPUs (AMD EPYC, Intel Xeon).", "RPBE single point in our DFT code, with a search for lower electronic states, 2 runs (140 to 142 atoms): 20 to 55 s each on 16 vCPUs (AMD EPYC, Intel Xeon).", "HSE06-D3(BJ) single point in our DFT code, with a search for lower electronic states (140 atoms): 16 s on one H200.", "ωB97M-V single point in our DFT code, with a search for lower electronic states (140 atoms): 20 s on one H200.", "search for a molecule's low forms with the learned potential OrbMol-v2, 2 runs (4 to 6 atoms): 10 to 24 s each on 8 vCPUs (AMD EPYC).", "r²SCAN+rVV10 relaxation of a molecule in our DFT code, with the learned potential OrbMol-v2 choosing the steps, 2 runs (4 to 6 atoms): 15 to 29 s each on 16 vCPUs (AMD EPYC).", "r²SCAN+rVV10 single point of a molecule in our DFT code, with a search for lower electronic states, 2 runs (4 to 6 atoms): 30 to 67 s each on 8 vCPUs (AMD EPYC).", "rev-vdW-DF2 single point of a molecule in our DFT code, with a search for lower electronic states, 2 runs (4 to 6 atoms): 22 to 49 s each on 8 vCPUs (AMD EPYC).", "RPBE single point of a molecule in our DFT code, with a search for lower electronic states, 2 runs (4 to 6 atoms): 10 to 21 s each on 8 vCPUs (AMD EPYC).", "HSE06-D3(BJ) single point of a molecule in our DFT code, with a search for lower electronic states (6 atoms): 12 s on one H200.", "ωB97M-V single point of a molecule in our DFT code, with a search for lower electronic states (6 atoms): 22 s on one H200.", "HSE06-D3(BJ) single point in our DFT code, with a search for lower electronic states (142 atoms): 284 s on 16 vCPUs (Intel Xeon).", "ωB97M-V single point in our DFT code, with a search for lower electronic states (142 atoms): 753 s on 16 vCPUs (Intel Xeon).", "HSE06-D3(BJ) single point of a molecule in our DFT code, with a search for lower electronic states (4 atoms): 23 s on 8 vCPUs (AMD EPYC).", "ωB97M-V single point of a molecule in our DFT code, with a search for lower electronic states (4 atoms): 54 s on 8 vCPUs (AMD EPYC)."]}